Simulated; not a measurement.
{"fragment": "SiH2CH3", "formula": "SiCH5", "face": "CsCl-type RuSi(110)", "about": "Part of a network of reactions for the thermal atomic layer deposition of RuSi on itself. The slab was cut from the crystal at rev-vdW-DF2's lattice (a = 2.931 Å), and is 6.3 Å thick, with its lowest 50% of atoms held and Ru and Si outermost. In rev-vdW-DF2 it had the lowest surface energy of 8 endings of 5 low-index faces that aren't polar, each in its smallest cell, at chemical potentials midway between those of the film's equilibria with its two neighbouring solids. In rev-vdW-DF2's tests of this slab with Cl, CO and an adatom, a finer k-mesh than the energies' moved an energy of adsorption by up to 0.03 eV (1.5%), a wider cell (where the site was the same) by 0.02 eV (1.1%), and more held layers by 0.04 eV (2.2%), where the percentages are of those energies' mean size. The film is taken to be this form of the crystal, though it may grow in another, or be amorphous.", "method": "Plane-wave PAW DFT. rev-vdW-DF2 made the structures and vibrations, from starts that learned potentials proposed, and r²SCAN+rVV10, optB88-vdW and RPBE are single points on those structures. optB88-vdW is close kin to rev-vdW-DF2, so their agreement shows little, and RPBE has no dispersion, so it binds large fragments too weakly. A star marks what is adsorbed. Each fragment is alone in its cell on a clean face, where a film that grows is crowded and rough. Energies are electronic, with no zero-point energy unless they say so. The slab is Ru32Si32, with its lowest 32 atoms held, in a cell of 0.97 nm² by 22.5 Å, with a dipole correction. Its k-mesh is 2×2 shifted for structures and 3×3 for energies, which are extrapolated from a Gaussian smearing of 0.2 eV. Each energy had a search for lower electronic states. rev-vdW-DF2's also tested for a magnet, and the other methods have spin only where it found one. Free molecules and solids were relaxed in rev-vdW-DF2 too, in cells and meshes of their own, and each method has one cutoff for them and the slab. Atoms count as bonded within 1.22 times the sum of their covalent radii plus 0.1 Å, and hollows of different stacking aren't told apart. Wavenumbers are with the slab held still, so by the reduced mass the stretch of a bond to one of its atoms is too low, by up to about half where that atom is much the lighter.", "search": "The learned potential PET-MAD relaxed 40 starts, which were made by docking it at random sites. It then tried 16 changes to the lowest. Another learned potential relaxed 96 more starts. DFT relaxed 2 of the proposed structures.", "known_errors": ["Against 9 binding energies of H, O and small molecules on Ru, Rh and Ir, derived from measurements, the mean absolute error was 0.33 eV (29% of the mean size) in rev-vdW-DF2, 0.49 (43%) in r²SCAN+rVV10, 0.33 (29%) in optB88-vdW and 0.29 (25%) in RPBE. In rev-vdW-DF2, all of them were too strong. RPBE's error is mostly that of NH₃ and two alkanes, which it binds too weakly or not at all. In rev-vdW-DF2, 7 differences between them of over 0.2 eV (0.61 on average) were 25% off, and 100% had the right sign. So rev-vdW-DF2 missed our pass mark (0.2 eV and 25%, with differences under 50% off and 85% right in sign). Trends between faces are barely tested. No measured case had a halogen, a precursor or a large ligand, or was on Mo or a compound.", "A random 75 early fragments were searched again, about three times as hard and from another seed. In rev-vdW-DF2 that found a state over 0.1 eV lower (3% of a mean formation energy) in 6 of them, by at most 0.8 eV. The larger ones among them had had about 50 to 65 starts on PET-MAD, where later ones have 112."], "first_starts_that_became_something_else_on_PET-MAD": {"SiHCH3* + H*": 3}, "formation_energy_eV": {"reaction": "CH4(g) + SiH4(g) → SiH2CH3* + 1.5 H2(g)", "rev-vdW-DF2": -1.16, "r²SCAN+rVV10": -1.26, "optB88-vdW": -1.04, "RPBE": -0.43, "range": "0.83 eV, 85% of their mean size (0.22 eV without RPBE)", "signs": "agree"}, "in_rev-vdW-DF2": {"bonded": "Si to 2 Ru; H to 1 Ru", "bonds_to_the_slab_Å": {"Si5–Ru(s)": [2.42, 2.6], "H7–Ru(s)": [1.73]}, "own_bonds_Å": {"C1–H2": 1.1, "C1–H3": 1.1, "C1–H4": 1.1, "C1–Si5": 1.89, "Si5–H6": 1.5, "Si5–H7": 1.73}, "bader_charge_e": 0.15, "bader_charges_e": {"C1": -0.7, "H2": 0.02, "H3": 0.01, "H4": 0.02, "Si5": 1.9, "H6": -0.65, "H7": -0.45}, "work_function_eV": {"clean": 5.14, "with_it": 4.81}, "d_band_centre_of_the_bonded_atoms_when_clean_eV": -1.33, "largest_move_of_a_slab_atom_Å": 0.15, "wavenumbers_cm-1": "73 98 126 169 199 283 425 637 656 693 740 891 1076 1229 1396 1397 1565 2079 2939 3013 3022", "poses_and_their_eV_above_it_on_the_structures_mesh": [["Si to 2 Ru; H to 1 Ru", 0.0], ["Si to 2 Ru and 1 Si; H to 1 Ru (×2)", 0.22]], "structure_Å": "C1 0.00 0.00 3.30; H2 0.55 0.83 3.77; H3 0.74 -0.69 2.87; H4 -0.57 -0.52 4.09; Si5 -1.18 0.70 2.01; H6 -2.25 1.43 2.78; H7 -2.14 -0.71 1.74; Ru(s) -2.07 -0.70 0.01; Ru(s) -0.41 1.67 -0.07"}, "run_times": ["a search for a fragment's poses with the learned potential PET-MAD (71 atoms): 191 s on 16 vCPUs (AMD EPYC).", "relaxations with a learned potential, and not DFT (71 atoms): 13 s on one shared H100.", "rev-vdW-DF2 relaxation of a slab, 3 runs (64 to 71 atoms): 22 to 87 s each on 16 vCPUs (AMD EPYC).", "rev-vdW-DF2 single point on a slab, with a search for lower electronic states, 3 runs (64 to 71 atoms): 13 to 213 s each on 16 vCPUs (AMD EPYC).", "r²SCAN+rVV10 single point on a slab, with a search for lower electronic states, 2 runs (64 to 71 atoms): 57 to 116 s each on 16 vCPUs (AMD EPYC).", "optB88-vdW single point on a slab, with a search for lower electronic states, 2 runs (64 to 71 atoms): 25 to 136 s each on 16 vCPUs (AMD EPYC, Intel Xeon).", "RPBE single point on a slab, with a search for lower electronic states, 2 runs (64 to 71 atoms): 15 to 39 s each on 16 vCPUs (AMD EPYC).", "rev-vdW-DF2 force constants of an adsorbate by finite differences in the DFT code, 2 runs (71 atoms): 252 to 268 s each on 16 vCPUs (AMD EPYC)."]}